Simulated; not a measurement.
{"title": "SiH₂Cl₂(g) → SiHCl₂* + H*, at the two atoms of one dimer (bare Si and bare Ga) on Si(001)-2×1", "sort": "dissociative adsorption", "process": "epitaxy on Si from the vapour, or its doping, pretreatment or contamination", "equation": "SiH₂Cl₂(g) → SiHCl₂* + H*", "surface": "Si(001)-2×1: rows of dimers, eight to a cell. It is clean. The site is the two atoms of one dimer (Si and Ga), which are bare. In the equation, * marks a group on the surface.", "molecules": ["dichlorosilane"], "series": [{"series": "dissociative adsorption, as the site's atoms change (reaction: SiH₂Cl₂(g) → SiHCl₂* + H*; crystal: Si; face: (001)-2×1; cover of the other sites: none; site: the two atoms of one dimer)", "what_changes": "the site's atoms", "here": "at the two atoms of one dimer (bare Si and bare Ga)"}, {"series": "dissociative adsorption, as the reaction changes (crystal: Si; face: (001)-2×1; cover of the other sites: none; at the two atoms of one dimer (bare Si and bare Ga))", "what_changes": "the reaction", "here": "SiH₂Cl₂(g) → SiHCl₂* + H*"}], "method": {"slab": "The slab has 7 atomic layers, and was built at the bulk's r²SCAN+rVV10 lattice constants. Its lowest two layers are held, as is the underside's ending of H. The top's reconstruction and cover were chosen, and weren't tested against others. For this record DFT relaxed all but the 64 held atoms of the slab's 144 (GaSi₁₁₁H₃₂), in a periodic cell of 15.37 by 15.37 Å at 90° (2.36 nm²) that is 27.5 Å high.", "dft": "Plane-wave PAW DFT in our DFT code, with a cutoff of 510 eV (around which the plane waves fade out), the single k-point (0.25, 0.25), Gaussian smearing of 0.02 eV and a dipole correction. Each gas is one molecule in a box, at the same cutoff. Structures were converged on r²SCAN+rVV10's own forces, to 0.03 eV/Å unless a doubt says otherwise, by our optimiser, in which a learned potential only chooses the next point. Each energy is then a single point with a search for lower electronic states, magnetic ones included. The values in HSE06-D3(BJ), rev-vdW-DF2 and RPBE are such single points on r²SCAN+rVV10's structures, and not those methods' own minima or saddles. RPBE has no dispersion term, so can put a state that dispersion binds, as it does a large adsorbed molecule, far too high.", "search": "Paths were searched with the potential PET-MAD (PET-MAD-S 1.6, learned from r²SCAN without spin), with D3(BJ) added. From 2 choices of reacting atoms it relaxed 347 poses with the bonds half made, tried to climb from 56 of them to saddles, and drove the bonds from 30 other starts, and found 38 paths, repeats included. The choices were of these sorts: SiHCl₂ goes to the Si atom and H to the Ga atom; SiHCl₂ goes to the Ga atom and H to the Si atom. Some of those tries were on this slab with its other bare atoms of group IV capped by H, since the potential can let them catch the fragments. A saddle from there was only a first guess on the bare slab. 6 of the lowest paths were then tried in DFT. The record gives one that runs downhill from the gas if there is one, and otherwise the lowest, preferring those without side reactions. Each saddle has a negative curvature in DFT, and was followed down on both sides. A lower path, or another reaction altogether, may exist. Any barrier between the gas and the path's start wasn't searched for in DFT.", "zero_point_terms": "They are harmonic, from the vibrations of 11 atoms at and around the reacting bonds, with all the others held. Each is for r²SCAN+rVV10's own states, and needn't suit a method whose value is between others.", "warnings": "The optimiser's points go through the program's interface for dynamics, which can warn of a trajectory's energy whenever the search jumps to an unrelated structure. A real change of electronic state at a given structure shows against its single point, and is then listed as a doubt."}, "known_errors": ["This sort of step missed our check against measurements. Against 3 measured activation energies of hydrides' and HCl's sticking on Si(001) and Ge(001), with zero-point terms added and the lowest of our mechanisms for each, r²SCAN+rVV10 was off by 0.33 eV on average (98% of their mean size), and too low in each. On the same structures the error was 0.26 eV (77%) in HSE06-D3(BJ), 0.21 eV (62%) in rev-vdW-DF2, 0.19 eV (57%) in RPBE. An apparent activation energy of sticking is only a rough measure of the saddle's energy from the gas.", "In 94 random steps of this kind, a second search with two to four times the tries found a path more than 0.1 eV lower, or one with no barrier, in 6, where barriers averaged 1.0 eV. Six slower ones hadn't ended, and neither search can find a mechanism that wasn't among its routes.", "On our structures, mostly of non-metals, VASP's single points repeated 133 of r²SCAN+rVV10's barriers to 0.008 eV on average (1% of their mean size), and 159 reaction energies to 0.012 eV (1%). A finer k-mesh moved such values by under 0.01 eV on average (under 1%), and by 0.17 eV at most.", "Energies are electronic ones, extrapolated to no smearing, with no zero-point, thermal or entropy terms and no spin–orbit coupling. They hold for this slab and coverage, and the slab's size wasn't varied for this case."], "doubts": ["Some of these results are doubtful; see the notes after them."], "reacting_bonds": {"site_and_mechanism": "SiHCl₂ goes to the Si atom and H to the Ga atom", "bonds_to_form": ["Si145–Si11", "H148–Ga12"], "bonds_to_break": ["Si145–H148"]}, "outcome": "One saddle was found on the path.", "values": [{"quantity": "barrier", "definition": "The energy of the saddle less that of the adsorbed complex. The path itself starts 0.18 eV above the latter, and no barrier between those two was calculated.", "eV": {"r²SCAN+rVV10": 0.7, "HSE06-D3(BJ)": 0.77, "rev-vdW-DF2": 0.68, "RPBE": 0.62}, "agreement": "The slab's 3 methods with dispersion span 0.09 eV, or 13% of r²SCAN+rVV10's value.", "zero_point_term_to_add_eV": {"r²SCAN+rVV10": -0.04}}, {"quantity": "saddle's energy from the gas", "definition": "The energy of the saddle less that of the reactants apart. It's negative where the saddle lies below the gas's level.", "eV": {"r²SCAN+rVV10": 0.18, "HSE06-D3(BJ)": 0.09, "rev-vdW-DF2": 0.21, "RPBE": 0.75}, "agreement": "The slab's 3 methods with dispersion agree on the sign, and span 0.12 eV, or 67% of r²SCAN+rVV10's value. RPBE, without dispersion, has the same sign as r²SCAN+rVV10.", "zero_point_term_to_add_eV": {"r²SCAN+rVV10": -0.02}}, {"quantity": "reverse barrier", "definition": "The energy of the saddle less that of the path's end.", "eV": {"r²SCAN+rVV10": 1.67, "HSE06-D3(BJ)": 1.75, "rev-vdW-DF2": 1.58, "RPBE": 1.4}, "agreement": "The slab's 3 methods with dispersion span 0.17 eV, or 10% of r²SCAN+rVV10's value.", "zero_point_term_to_add_eV": {"r²SCAN+rVV10": -0.01}}, {"quantity": "largest rise", "definition": "Each method's own largest rise from one state to a later one, between the reactants and the products, among the states that it calculated. In r²SCAN+rVV10 it's from the adsorbed complex to the saddle.", "eV": {"r²SCAN+rVV10": 0.7, "HSE06-D3(BJ)": 0.77, "rev-vdW-DF2": 0.68, "RPBE": 0.75}, "agreement": "The slab's 3 methods with dispersion span 0.09 eV, or 13% of r²SCAN+rVV10's value.", "zero_point_term_to_add_eV": {"r²SCAN+rVV10": -0.04}}, {"quantity": "adsorption energy", "definition": "The energy of the adsorbed complex less that of the reactants apart. It's negative where the gas binds, before it reacts. Only places near the reacting sites were searched.", "eV": {"r²SCAN+rVV10": -0.52, "HSE06-D3(BJ)": -0.68, "rev-vdW-DF2": -0.48, "RPBE": 0.13}, "agreement": "The slab's 3 methods with dispersion agree on the sign, and span 0.20 eV, or 38% of r²SCAN+rVV10's value. RPBE, without dispersion, has the opposite sign to r²SCAN+rVV10.", "zero_point_term_to_add_eV": {"r²SCAN+rVV10": 0.02}}, {"quantity": "reaction energy", "definition": "The energy of the path's end less that of the reactants apart. It's negative where the step releases energy. The product is the minimum in which this path ends, and may not be the lowest.", "eV": {"r²SCAN+rVV10": -1.49, "HSE06-D3(BJ)": -1.66, "rev-vdW-DF2": -1.38, "RPBE": -0.65}, "agreement": "The slab's 3 methods with dispersion agree on the sign, and span 0.28 eV, or 19% of r²SCAN+rVV10's value. RPBE, without dispersion, has the same sign as r²SCAN+rVV10.", "zero_point_term_to_add_eV": {"r²SCAN+rVV10": -0.02}}, {"quantity": "reaction energy to the lowest product found", "definition": "The same equation's energy, to the lowest product of a separate search over sites and conformers, which a learned potential proposed and DFT relaxed. No path to that product was calculated. This case's series take this value. Its route or site, before it relaxed: SiHCl₂ goes to the Ga atom and H to the Si atom. In it Si11 is bonded to H148, Si23, Si27 and Ga12; Ga12 is bonded to Si145, Si24, Si28 and Si11; Si145 is bonded to H149, Cl147, Cl146 and Ga12; H148 is bonded to Si11. It's also held by Si8–Cl146.", "eV": {"r²SCAN+rVV10": -1.89, "HSE06-D3(BJ)": -2.04, "rev-vdW-DF2": -1.74, "RPBE": -0.97}, "agreement": "The slab's 3 methods with dispersion agree on the sign, and span 0.30 eV, or 16% of r²SCAN+rVV10's value. RPBE, without dispersion, has the same sign as r²SCAN+rVV10."}], "rate_constants": {"about": "log₁₀ of rates in s⁻¹ over one saddle at one site, by harmonic transition-state theory. Each takes its method's energies, and r²SCAN+rVV10's quantum vibrations of the atoms that the zero-point terms cover, with those under 50 cm⁻¹ raised to that. The spread is that of the methods with dispersion. It isn't the whole error, since tunnelling, other paths, anharmonic motion and the other atoms' entropy are left out. None is given where a barrier is too low for the theory, or from a molecule that the method binds by under 3kT. They haven't been checked against measurements, and aren't rates of growth or etching.", "tables": [{"of": "From the gas over the saddle. It's for a free site and an ideal gas at 1 Torr, and holds while adsorbed molecules mostly desorb again. None is given where they would mostly fill the site.", "rates": [{"celsius": 400, "log10_per_second": {"r²SCAN+rVV10": -0.6, "HSE06-D3(BJ)": 0.1, "rev-vdW-DF2": -0.8, "RPBE": -4.8}, "spread_in_decades": 0.9}, {"celsius": 600, "log10_per_second": {"r²SCAN+rVV10": -0.1, "HSE06-D3(BJ)": 0.4, "rev-vdW-DF2": -0.3, "RPBE": -3.4}, "spread_in_decades": 0.7}, {"celsius": 800, "log10_per_second": {"r²SCAN+rVV10": 0.2, "HSE06-D3(BJ)": 0.6, "rev-vdW-DF2": 0.1, "RPBE": -2.5}, "spread_in_decades": 0.5}, {"celsius": 1000, "log10_per_second": {"r²SCAN+rVV10": 0.5, "HSE06-D3(BJ)": 0.8, "rev-vdW-DF2": 0.4, "RPBE": -1.8}, "spread_in_decades": 0.4}]}, {"of": "From the adsorbed complex over the saddle. The molecule can desorb instead, so this doesn't rank gases by how readily they react.", "rates": [{"celsius": 400, "log10_per_second": {"r²SCAN+rVV10": 6.8, "HSE06-D3(BJ)": 6.3, "rev-vdW-DF2": 6.9, "RPBE": null}, "spread_in_decades": 0.6}, {"celsius": 600, "log10_per_second": {"r²SCAN+rVV10": 7.9, "HSE06-D3(BJ)": 7.5, "rev-vdW-DF2": 8.0, "RPBE": null}, "spread_in_decades": 0.5}, {"celsius": 800, "log10_per_second": {"r²SCAN+rVV10": 8.7, "HSE06-D3(BJ)": 8.3, "rev-vdW-DF2": 8.7, "RPBE": null}, "spread_in_decades": 0.4}, {"celsius": 1000, "log10_per_second": {"r²SCAN+rVV10": 9.2, "HSE06-D3(BJ)": 8.9, "rev-vdW-DF2": 9.2, "RPBE": null}, "spread_in_decades": 0.3}]}, {"of": "Backwards from the path's end over the saddle.", "rates": [{"celsius": 400, "log10_per_second": {"r²SCAN+rVV10": 0.0, "HSE06-D3(BJ)": -0.6, "rev-vdW-DF2": 0.6, "RPBE": 2.0}, "spread_in_decades": 1.2}, {"celsius": 600, "log10_per_second": {"r²SCAN+rVV10": 2.8, "HSE06-D3(BJ)": 2.4, "rev-vdW-DF2": 3.3, "RPBE": 4.4}, "spread_in_decades": 0.9}, {"celsius": 800, "log10_per_second": {"r²SCAN+rVV10": 4.6, "HSE06-D3(BJ)": 4.2, "rev-vdW-DF2": 5.0, "RPBE": 5.9}, "spread_in_decades": 0.8}, {"celsius": 1000, "log10_per_second": {"r²SCAN+rVV10": 5.8, "HSE06-D3(BJ)": 5.5, "rev-vdW-DF2": 6.2, "RPBE": 6.9}, "spread_in_decades": 0.7}]}]}, "notes": ["HSE06-D3(BJ)'s values are less sure, since the program warned of the surface before the step, the saddle, the path's end and the adsorbed complex (dispersion reference change)."], "states": {"about": "All of these are r²SCAN+rVV10's, unless a key names another method. An atom's number is its place in the cell, and a bonded neighbour is any atom within about 1.3 times the sum of the covalent radii, which at a saddle can be a mere contact. Energies count from the surface before the step, with any arriving gas far away. An imaginary wavenumber is from DFT's curvature along a direction that the optimiser's model gave, so its size is a lower limit. Stiff vibrations are the harmonic ones above 1300 cm⁻¹, of the atoms around the reacting bonds alone. Bader's charges are left out where their basins were doubtful, and on a slab with covalent bonds between like atoms, where their signs can mislead. Löwdin's are on another scale, and are too positive by the electrons that their orbitals miss, as their mean shows. Atoms' moments are Hirshfeld's. A slab's gap and edges are those of the whole thin slab at its k-points, surface states and underside included, so they aren't the material's own. Those points omit Γ, so they can overstate even the slab's gap, and serve only to compare states. Where a molecule has no bound empty level, its LUMO is a state of its box. The dipole is the whole cell's, and is positive where its positive end is on top.", "in_order": [{"state": "the surface before the step", "is": "a minimum", "bonded_neighbours_Å": {"Si11": "Si23 2.34, Si27 2.34, Ga12 2.39", "Ga12": "Si28 2.38, Si24 2.38, Si11 2.39"}, "loewdin_charges_e": {"Si11": 0.03, "Ga12": 0.08, "mean of all atoms": 0.04}, "moments_muB": {"cell": 1.0, "Si11": 0.57}, "gap_eV": {"r²SCAN+rVV10": 0.55, "HSE06-D3(BJ)": 0.92}, "band_edges_from_the_vacuum_eV": {"r²SCAN+rVV10": {"highest_filled": -5.21, "lowest_empty": -4.65}, "HSE06-D3(BJ)": {"highest_filled": -5.35, "lowest_empty": -4.44}}, "dipole_e_Å": -0.23}, {"state": "the arriving gas", "is": "a molecule of SiH₂Cl₂", "lengths_Å": {"Si145–H148": 1.47}, "stiff_vibrations_per_cm": [2268, 2280], "bonded_neighbours_Å": {"Si145": "H148 1.47, H149 1.47, Cl146 2.04, Cl147 2.04", "H148": "Si145 1.47"}, "loewdin_charges_e": {"Si145": 0.97, "H148": -0.08, "mean of all atoms": 0.07}, "homo_lumo_gap_eV": {"r²SCAN+rVV10": 7.38, "HSE06-D3(BJ)": 8.03}}, {"state": "the adsorbed complex", "is": "a minimum off the path, the lowest that was found with the gas whole, which may lie at another site", "energy_eV": -0.52, "lengths_Å": {"Si145–H148": 1.47, "Cl146–Ga12": 2.75, "Cl147–Si16": 3.43}, "stiff_vibrations_per_cm": [2263, 2294], "bonded_neighbours_Å": {"Ga12": "Si24 2.38, Si28 2.39, Si11 2.41, Cl146 2.75", "Si16": "Si32 2.31, Si28 2.31, Si15 2.33", "Si145": "H149 1.47, H148 1.47, Cl147 2.04, Cl146 2.08", "Cl146": "Si145 2.08, Ga12 2.75", "Cl147": "Si145 2.04", "H148": "Si145 1.47"}, "loewdin_charges_e": {"Ga12": 0.0, "Si16": 0.23, "Si145": 0.94, "Cl146": -0.13, "Cl147": -0.19, "H148": -0.07, "mean of all atoms": 0.04}, "moments_muB": {"cell": 1.0, "Si11": 0.57}, "gap_eV": {"r²SCAN+rVV10": 0.55, "HSE06-D3(BJ)": 0.91}, "dipole_e_Å": 0.2, "other_bonds_since_the_reactants": "Ga12–Cl146 formed"}, {"state": "the path's start", "is": "a minimum", "energy_eV": -0.35, "lengths_Å": {"Si145–Si11": 3.87, "H148–Ga12": 2.02, "Si145–H148": 1.51}}, {"state": "the saddle", "is": "a saddle", "energy_eV": 0.18, "lengths_Å": {"Si145–Si11": 2.65, "H148–Ga12": 1.7, "Si145–H148": 1.67}, "angles_deg": {"H148–Si145–Si11": 89, "Si145–H148–Ga12": 110}, "imaginary_wavenumber_per_cm": 72, "stiff_vibrations_per_cm": [1549, 2216], "bonded_neighbours_Å": {"Si11": "Si27 2.33, Si23 2.33, Si145 2.65, Ga12 2.46", "Ga12": "H148 1.70, Si28 2.37, Si24 2.39, Si11 2.46, Si145 2.77", "Si145": "H149 1.48, H148 1.67, Cl146 2.09, Cl147 2.10, Si11 2.65, Ga12 2.77", "H148": "Si145 1.67, Ga12 1.70"}, "loewdin_charges_e": {"Si11": 0.02, "Ga12": 0.02, "Si145": 0.88, "H148": -0.07, "mean of all atoms": 0.04}, "moments_muB": {"cell": 1.0, "Si11": 0.34, "Cl147": 0.11}, "gap_eV": {"r²SCAN+rVV10": 0.44, "HSE06-D3(BJ)": 0.79}, "dipole_e_Å": -0.51}, {"state": "the path's end", "is": "a minimum", "energy_eV": -1.49, "lengths_Å": {"Si145–Si11": 2.34, "H148–Ga12": 1.55, "Si145–H148": 4.29}, "stiff_vibrations_per_cm": [1942, 2232], "bonded_neighbours_Å": {"Si11": "Si145 2.34, Si27 2.35, Si23 2.36, Ga12 2.46", "Ga12": "H148 1.55, Si24 2.44, Si28 2.46, Si11 2.46", "Si145": "H149 1.48, Cl147 2.06, Cl146 2.07, Si11 2.34", "H148": "Ga12 1.55"}, "loewdin_charges_e": {"Si11": -0.06, "Ga12": -0.06, "Si145": 0.8, "H148": -0.07, "mean of all atoms": 0.04}, "moments_muB": {"cell": 1.0, "Si15": 0.49}, "gap_eV": {"r²SCAN+rVV10": 0.48, "HSE06-D3(BJ)": 0.77}, "dipole_e_Å": -0.35}]}, "structures": {"about": "Positions in Å of the reacting groups and the atoms that hold them, with the vacuum along +z. The slab is periodic in its plane, so two bonded atoms may be printed a cell apart. The minima and saddles are r²SCAN+rVV10's.", "the path's start": "Si11 8.20 7.68 14.98; Ga12 10.60 7.68 14.78; Si23 7.76 5.70 13.81; Si24 11.48 5.71 13.77; Si27 7.76 9.67 13.82; Si28 11.48 9.66 13.79; Si145 10.68 7.62 17.95; Cl146 12.11 7.22 19.33; Cl147 9.89 9.46 18.22; H148 11.40 7.63 16.63; H149 9.64 6.58 17.98", "the saddle": "Si11 8.30 7.68 14.84; Ga12 10.76 7.71 14.87; Si23 7.76 5.66 13.80; Si24 11.46 5.71 13.77; Si27 7.77 9.69 13.80; Si28 11.46 9.69 13.76; Si145 9.37 7.50 17.25; Cl146 10.45 7.92 18.99; Cl147 7.64 8.56 17.76; H148 10.88 7.69 16.56; H149 9.17 6.03 17.26", "the path's end": "Si11 8.32 7.67 15.04; Ga12 10.77 7.69 15.26; Si23 7.79 5.73 13.81; Si24 11.44 5.84 13.81; Si27 7.75 9.55 13.76; Si28 11.47 9.52 13.78; Si145 7.12 7.77 17.05; Cl146 5.98 9.50 17.10; Cl147 5.86 6.16 17.25; H148 11.40 7.73 16.68; H149 7.94 7.81 18.28"}, "notes_on_the_results": {"doubts": ["The program warned of the lowest product in HSE06-D3(BJ) (dispersion reference change)."]}, "run_times": ["relaxations with the learned potential PET-MAD and D3(BJ) (144 atoms): 81 s on 8 vCPUs (AMD EPYC).", "r²SCAN+rVV10 relaxation in our DFT code, with the learned potential PET-MAD choosing the steps, 12 runs (144 to 149 atoms): 276 to 1,366 s each on 16 vCPUs (AMD EPYC).", "r²SCAN+rVV10 single point in our DFT code, with a search for lower electronic states, 15 runs (144 to 149 atoms): 99 to 533 s each on 16 vCPUs (AMD EPYC, AMD EPYC 9755, Intel Xeon 6975P-C).", "search for the step's paths with the learned potential PET-MAD and D3(BJ), 3 runs (149 to 163 atoms): 3,152 to 5,757 s each on 16 vCPUs (AMD EPYC, Intel Xeon).", "r²SCAN+rVV10 relaxation of a molecule in our DFT code, with the learned potential PET-MAD choosing the steps (5 atoms): 17 s on 8 vCPUs (AMD EPYC).", "r²SCAN+rVV10 single point of a molecule in our DFT code, with a search for lower electronic states (5 atoms): 21 s on 8 vCPUs (AMD EPYC).", "r²SCAN+rVV10 search for saddles and their ends in our DFT code, with the learned potential PET-MAD choosing the steps (149 atoms): 20,871 s on 16 vCPUs (Intel Xeon).", "search for the lowest product with the learned potential PET-MAD and D3(BJ) (149 atoms): 347 s on 16 vCPUs (Intel Xeon).", "rev-vdW-DF2 single point in our DFT code, with a search for lower electronic states, 2 runs (144 to 149 atoms): 156 to 203 s each on 16 vCPUs (AMD EPYC, Intel Xeon 6975P-C).", "RPBE single point in our DFT code, with a search for lower electronic states, 2 runs (144 to 149 atoms): 118 to 211 s each on 16 vCPUs (AMD EPYC, AMD EPYC 9755).", "HSE06-D3(BJ) single point in our DFT code, with a search for lower electronic states (149 atoms): 25 s on one H100.", "rev-vdW-DF2 single point of a molecule in our DFT code, with a search for lower electronic states (5 atoms): 11 s on 8 vCPUs (AMD EPYC).", "RPBE single point of a molecule in our DFT code, with a search for lower electronic states (5 atoms): 7 s on 8 vCPUs (AMD EPYC).", "HSE06-D3(BJ) single point of a molecule in our DFT code, with a search for lower electronic states (5 atoms): 16 s on 8 vCPUs (AMD EPYC).", "HSE06-D3(BJ) single point in our DFT code, with a search for lower electronic states (144 atoms): 24 s on one H200.", "rev-vdW-DF2 single points on 3 structures in our DFT code, with a search for lower electronic states (149 atoms): 539 s on 16 vCPUs (AMD EPYC).", "RPBE single points on 3 structures in our DFT code, with a search for lower electronic states (149 atoms): 471 s on 16 vCPUs (AMD EPYC).", "HSE06-D3(BJ) single points on 3 structures in our DFT code, with a search for lower electronic states (149 atoms): 57 s on one H200.", "r²SCAN+rVV10 force constants by finite differences in our DFT code, 4 runs (144 to 149 atoms): 1,376 to 2,201 s each on 16 vCPUs (AMD EPYC).", "r²SCAN+rVV10 force constants by finite differences in our DFT code (5 atoms): 58 s on 8 vCPUs (AMD EPYC)."]}